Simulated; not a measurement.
{"formula": "HoCrO4Br", "space_group": "C2/m", "property": "band gap", "method": {"name": "HSE06, without phonons or spin–orbit coupling", "program": "our DFT code", "known_error": "In our tests on eight compounds of Cr, Fe, Co or Ni without moments, HSE06's gap was always wider than the measured one, by 0.5 to 2.3 eV, about as much as it lay above plain r²SCAN's."}, "notes": ["HSE06's band edges were sought on its k-mesh, at points where the ground state's bands lie at or near their edges, and where its own levels pointed to a narrower gap. So a place that symmetry doesn't fix is usually taken from those bands, and is only rough.", "Real 4f levels can lie within the gap, and absorb light below it.", "Coordinates of k are in the reciprocal axes of the conventional cell.", "The remaining notes are on the crystal's structure and ground state.", "Ho is calculated as trivalent, with its 4f electrons held in the core, so their moment and levels are left out. Its PAW file is pslibrary's, regenerated with an added f projector that was set by agreement with VASP."], "values": {"band_gap_eV": 1.25, "gap_type": "indirect", "valence_top_at": "near k = (0, 0.53, 0)", "conduction_bottom_at": "zone-boundary point k = (0, 0, 0.5)", "least_direct_gap_eV": 1.49, "least_direct_gap_at": "near k = (0.28, 0.43, 0)"}, "structure": {"cell": {"a": 10.083, "b": 7.032, "c": 6.644, "beta": 104.86}, "sites": [["Ho", "4i", 0.2348, 0, 0.1219], ["Cr", "4i", 0.3621, 0, 0.7327], ["Br", "4i", 0.0173, 0, 0.7539], ["O", "4i", 0.2916, 0, 0.4851], ["O", "4i", 0.4726, 0, 0.227], ["O", "8j", 0.1884, 0.3163, 0.1456]], "relaxed_in": "r²SCAN", "starting_structure": "a calculated one, made by putting other elements into a structure from the Materials Project or the Crystallography Open Database and relaxing it with the learned potential PET-OMat"}, "ground_state": {"method": "r²SCAN", "program": "our DFT code", "energy_above_hull_meV_per_atom": 7, "band_gap_eV": 0.6, "magnetic_order_without_4f_moments": "none"}, "run_times": {"this_property": ["Our DFT code, HSE06 single point with band energies (14 atoms, 75 k-points, bands at 9 k-points): 5.5 min on 16 vCPUs (Intel Xeon)."]}}